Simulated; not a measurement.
{"formula": "SrAu5Ge2", "space_group": "Immm", "property": "Mössbauer parameters", "of": {"nucleus": "197Au"}, "method": {"name": "r²SCAN", "program": "dft", "known_error": "Those of linear gold(I) were 11 to 38% too small, and those of square-planar gold(III) up to 1.9 mm/s off, most of all where the measured one is near zero."}, "notes": ["Spin–orbit coupling is left out, which can move the gradients at and beside Au. In our tests it moved some heavy elements' by next to nothing, and Bi's in Bi₂Se₃ by over half."], "structure": {"cell": {"a": 4.449, "b": 7.242, "c": 10.236}, "sites": [["Sr", "2a", 0, 0, 0], ["Au", "2d", 0.5, 0, 0.5], ["Au", "8l", 0, 0.1957, 0.3601], ["Ge", "4j", 0.5, 0, 0.2524]], "relaxed_in": "r²SCAN", "starting_structure": "a calculated one from the Alexandria database"}, "values": {"sites": {"Au1": {"isomer_shift_mm_per_s": null, "quadrupole_splitting_mm_per_s": 2.63, "Vzz_1e21_V_per_m2": 22.9, "asymmetry": 0.71, "Vzz_axis": "along b"}, "Au2": {"isomer_shift_mm_per_s": null, "quadrupole_splitting_mm_per_s": -1.48, "Vzz_1e21_V_per_m2": -13.9, "asymmetry": 0.04, "Vzz_axis": "at 19° to its shortest bond (to Ge)"}}}, "ground_state": {"method": "r²SCAN", "program": "dft", "energy_above_hull_meV_per_atom": 46, "magnetic_order": "none"}, "notes_on_the_results": {"notes": ["The parameters are for atoms at rest. Velocities are for the γ ray of 77.3 keV. The splitting has the sign of eQVzz, for the ground level's tabulated quadrupole moment Q of +547 mb (Stone, IAEA, INDC(NDS)-0833, 2021). A site's number counts its element's sites in the structure's order.", "At Au1 the isomer shift comes out as +1.37 mm/s.", "At Au2 the isomer shift comes out as +2.14 mm/s.", "By Löwdin's projections in the DFT code, Au1's d orbitals hold 9.68 electrons, and dxy + dx²−y² − (dxz + dyz)/2 − dz² is −0.08, with z along the axis of Vzz; Au2's d orbitals hold 9.67 electrons, and dxy + dx²−y² − (dxz + dyz)/2 − dz² is +0.07, with z along the axis of Vzz. These counts move charge from anions to cations, so they compare only between sites with like neighbours, and to about 0.03 electron. A positive imbalance makes Vzz more positive, but uneven p orbitals, which aren't counted, often outweigh it.", "The isomer shift is against a source in Pt, from the density at the nucleus by a straight line that is fitted to the measured shifts of 12 sites. It misses those by nearly a fifth of their range, so the shift isn't given as a value."]}, "run_times": {"this_property": ["r²SCAN single point with electric field gradients (8 atoms, 2,304 k-points): 1.9 min on 4 vCPUs (Intel Xeon).", "r²SCAN single point with electric field gradients on a coarser k-mesh as a check (8 atoms, 1,215 k-points): 91 s on 4 vCPUs (Intel Xeon).", "r²SCAN single point (8 atoms, 576 k-points): 31 s on 4 vCPUs (AMD EPYC).", "Together these used 16 vCPU-minutes."]}}